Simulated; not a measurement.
{"formula": "K2GaB5O10·4H2O", "space_group": "C222_1", "property": "band gap", "method": {"name": "HSE06, without phonons or spin–orbit coupling, but for the values that name the coupling", "program": "dft"}, "caution": "The crystal's structure or ground state is in some doubt; see the notes after the results.", "values": {"band_gap_eV": 6.69, "gap_type": "direct", "valence_top_at": "Γ", "conduction_bottom_at": "Γ", "least_direct_gap_eV": 6.69, "band_gap_with_spin_orbit_eV": 6.69}, "structure": {"cell": {"a": 10.055, "b": 9.466, "c": 13.74}, "sites": [["K", "8c", 0.2284, 0.1633, 0.3908], ["Ga", "4b", 0, 0.8777, 0.25], ["H", "8c", -0.012, 0.0621, 0.5363], ["H", "8c", 0.0434, 0.4049, 0.2031], ["H", "8c", 0.055, 0.3721, 0.0417], ["H", "8c", 0.159, 0.2992, 0.1097], ["B", "4a", 0.314, 0, 0], ["B", "8c", 0.0949, 0.3199, 0.6155], ["B", "8c", 0.2261, 0.0265, 0.1696], ["O", "4a", 0.9534, 0, 0], ["O", "4b", 0, 0.3442, 0.25], ["O", "8c", -0.0008, 0.2257, 0.6372], ["O", "8c", 0.0988, 0.3795, 0.5249], ["O", "8c", 0.14, 0.386, 0.0756], ["O", "8c", 0.147, 0.0096, 0.7556], ["O", "8c", 0.1901, 0.3566, 0.6848], ["O", "8c", 0.2307, 0.0414, 0.9177]], "relaxed_in": "r²SCAN", "starting_structure": "a measured one from the Crystallography Open Database"}, "ground_state": {"method": "r²SCAN", "program": "dft", "energy_above_hull_meV_per_atom": 20, "band_gap_eV": 5.53, "magnetic_order": "none"}, "notes_on_the_results": {"notes": ["Spin–orbit coupling doesn't change the gap in r²SCAN on this structure, and so is taken not to change HSE06's.", "The remaining notes are on the crystal's structure and ground state.", "The crystal's relaxation moved far from the starting structure.", "Its cell's b ends 9% shorter than in the measured structure from which it began, which is beyond the usual error."], "on_the_method": {"known_error": "In our tests on 19 crystals other than halides to which it gave over 6 eV, HSE06 missed the measured gap, mostly an edge of absorption, by 0.65 eV on average, and was usually too narrow."}}, "run_times": {"this_property": ["HSE06 single point with band energies (60 atoms, 8 k-points, bands at 3 k-points): 46 s on 16 vCPUs (AMD EPYC).", "r²SCAN+SOC single point with band energies (60 atoms, 16 k-points, with a search for the band edges over many further k-points): 3.4 min on 16 vCPUs (AMD EPYC).", "Together these used 66 vCPU-minutes.", "Of these, the runs added for a study of the band edges with spin–orbit coupling (methods run: r²SCAN+SOC) used 54 vCPU-minutes.", "A calculation may also rest on runs that weren't added for it."]}}